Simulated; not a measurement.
{"formula": "La2CoGaO6", "space_group": "R-3", "property": "relaxed structure and formation energy", "method": {"name": "r²SCAN+U (U = 2.3 eV on Co)", "program": "dft", "known_error": "On oxides and halides with a U in our tests, it missed measured formation enthalpies by 0.03 eV per atom and volumes by 1% on average. Its competing phases and elements may have used any of our builds. Put on one zero, their energies agreed within 0.13 meV per atom in nine of ten, but about one magnetic run in fifty ended in another state."}, "notes": ["The hull is built from a list of measured and predicted phases of these elements, in the same method. Most of those were relaxed by a learned potential and then loosely by DFT, which in a few left the potential's cell as it was.", "The energies of the metals with a U, and of O₂, F₂ and Cl₂, each have a shift that is fitted to measured formation enthalpies.", "Our list of phases has no other structure of this formula, so none was compared.", "The relaxed crystal is itself among the listed phases, one from the Materials Project.", "In a compound of low-spin Fe, Co or Ni without moments, the gap in r²SCAN+U can be too wide as well as too narrow."], "structure": {"cell": {"a": 5.466, "c": 13.174}, "sites": [["La", "6c", 0, 0, 0.2495], ["Co", "3a", 0, 0, 0], ["Ga", "3b", 0, 0, 0.5], ["O", "18f", 0.0041, 0.4488, 0.7493]], "relaxed_in": "r²SCAN+U (U = 2.3 eV on Co)", "before_relaxation": {"source": "a calculated one from the Materials Project", "space_group": "P-1", "cell": {"a": 5.589, "b": 5.609, "c": 18.12, "alpha": 90.6, "beta": 97.97, "gamma": 119.51}, "sites": [["La", "2i", 0.1255, 0.0695, 0.1875], ["La", "2i", 0.126, 0.563, 0.6876], ["La", "2i", 0.3752, 0.1866, 0.5627], ["La", "2i", 0.3785, 0.6946, 0.0624], ["Co", "1a", 0, 0, 0], ["Co", "1g", 0, 0.5, 0.5], ["Co", "2i", 0.4995, 0.7524, 0.2498], ["Ga", "2i", 0.2497, 0.1247, 0.3749], ["Ga", "2i", 0.2516, 0.6218, 0.875], ["O", "2i", 0.052, 0.2968, 0.9363], ["O", "2i", 0.0524, 0.8153, 0.4358], ["O", "2i", 0.1169, 0.4924, 0.1867], ["O", "2i", 0.1166, 0.985, 0.6878], ["O", "2i", 0.1897, 0.3856, 0.4386], ["O", "2i", 0.202, 0.8756, 0.9392], ["O", "2i", 0.3093, 0.3606, 0.8117], ["O", "2i", 0.3103, 0.8636, 0.312], ["O", "2i", 0.3814, 0.2705, 0.0627], ["O", "2i", 0.3839, 0.7646, 0.5623], ["O", "2i", 0.4443, 0.4321, 0.313], ["O", "2i", 0.4471, 0.9291, 0.8127]]}}, "values": {"formation_energy_eV_per_atom": -2.803, "energy_above_hull_meV_per_atom": 0, "band_gap_eV": 2.42, "gap_is_direct": true, "least_direct_gap_eV": 2.42, "density_g_per_cm3": 7.34, "volume_Å3_per_atom": 11.36, "magnetic_order": "none", "dimensions_of_bonding": 3, "is_polar": false, "nearest_neighbours_Å": {"Co–O": 1.92, "Ga–O": 1.96, "La–O": 2.44}, "neighbours": {"La": "12 O at 2.44 to 3.02 Å [distorted LaO₁₂ cuboctahedron]", "Co": "6 O at 1.92 Å [CoO₆ octahedron]", "Ga": "6 O at 1.96 Å [GaO₆ octahedron]", "O": "1 Co at 1.92 Å, 1 Ga at 1.96 Å (Co–O–Ga 163°) and 4 La at 2.44 to 3.02 Å"}, "shortest_distances_of_other_pairs_Å": {"La–Co": 3.29, "La–Ga": 3.3, "La–La": 3.84, "Co–Ga": 3.84}, "lowest_mixture_of_other_formulas": [{"formula": "LaCoO3", "space_group": "R-3c", "share_of_atoms": 0.5, "formation_energy_eV_per_atom": -2.546, "structure_is_from": "the Materials Project"}, {"formula": "LaGaO3", "space_group": "Pnma", "share_of_atoms": 0.5, "formation_energy_eV_per_atom": -3.054, "structure_is_from": "the Materials Project"}], "energy_above_that_mixture_meV_per_atom": -3}, "notes_on_the_results": {"notes": ["DFT reaches this structure both by itself and after a learned potential has taken the relaxation's first steps. No distortion of lower symmetry was looked for, except any that an order of spins or orbitals brings, so the crystal may be unstable against one.", "The crystal's relaxation began in space group P-1 with 40 atoms in the primitive cell, and ended within 0.03 Å of the higher symmetry of space group R-3.", "Through its 12 O, La shares faces with 6 La, 4 Co and 4 Ga, and corners with 12 La. Through its 6 O, Co shares faces with 8 La, and corners with 6 Ga. Through its 6 O, Ga shares faces with 8 La, and corners with 6 Co.", "The formation energy is relative to double hcp La, Co's fitted energy, α-Ga and O₂'s fitted energy.", "This is the lowest state found from six collinear starts. With the two compared states relaxed and with the full k-points, this state lies 269 meV per Co below parallel spins. Of the final runs with clear moments, the lowest is antiferromagnetic, with moments of up to 3.0 μB, and lies 243 meV per Co above the ground state.", "Occupations of the d shells' natural orbitals, out of 1 for each spin, with U = 2.3 eV on Co: Co, 0.99 × 3, 0.32 × 2 in both spins.", "A run that starts from free atoms' orbitals, with high parallel spins, ends instead in another insulating state with moments of 3.0 μB. That lies 47 meV per atom above the lowest state that a search of the orbitals finds, with both on a starting guess that a learned potential had relaxed and DFT hadn't.", "The band gap is direct, at the zone-boundary point k = (0, 0.5, 1). Here k is in the reciprocal axes of the conventional cell."]}, "run_times": {"relaxation_and_ground_state": ["The learned potential PET-OMat, first guess at the structure, which DFT may not use (40 atoms): 20 s on 4 vCPUs (AMD EPYC).", "r²SCAN+U single point, 44 runs: from 10 s (40 atoms, 16 k-points, light settings) to 4.2 min (80 atoms, 49 k-points, spin-polarised) on 16 vCPUs, summing to 41 min.", "r²SCAN+U search for the lowest filling of the orbitals, 4 runs (40 atoms, 9 k-points, spin-polarised, light settings): 5.5 to 31 min each on 16 vCPUs (Intel Xeon), summing to 79 min.", "r²SCAN+U relaxation, 18 runs: from 38 s (40 atoms, 24 k-points, 9 steps) to 13 min (80 atoms, 40 k-points, spin-polarised, 11 steps) on 16 vCPUs, summing to 74 min.", "r²SCAN+U single point with band energies, 2 runs (10 atoms, 7×7×7 k-mesh): 6 s (bands at 21 k-points) and 23 s (bands at 261 k-points) on 16 vCPUs.", "Together these used 52 vCPU-hours."]}}